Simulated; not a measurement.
{"formula": "Cs2PaCl6", "space_group": "Fm-3m", "property": "band gap", "method": {"name": "HSE06, without phonons or spin–orbit coupling", "program": "dft", "known_error": "We have no test on such magnets, and in our tests on four magnetic dioxides of actinides HSE06 missed the measured gap by 0.3 eV on average."}, "notes": ["Spin–orbit coupling, which is left out, splits a partly filled f shell, and may change this gap markedly.", "The remaining notes are on the crystal's structure and ground state.", "Few compounds of Pa have been made, so a missing competing phase is likelier than usual.", "A partly filled 5f shell has several states in r²SCAN, and a calculation can end in one that is up to 0.1 eV per atom above the lowest, with another gap and another ranking of the magnetic orders.", "r²SCAN puts the filled 5f levels of protactinium too high and the empty ones too low, so the real gap may be much wider than r²SCAN's, as it was by 1.5 to 2 eV in our tests of three dioxides.", "r²SCAN+rVV10 can choose the wrong magnetic order, or give one to a crystal that really has none."], "caution": "The crystal's structure or ground state is in some doubt; see the notes after the results.", "structure": {"cell": {"a": 10.554}, "sites": [["Cs", "8c", 0.25, 0.25, 0.25], ["Pa", "4a", 0, 0, 0], ["Cl", "24e", 0.2502, 0, 0]], "relaxed_in": "r²SCAN+rVV10", "starting_structure": "a calculated one from the Alexandria database"}, "values": {"band_gap_eV": 3.41, "gap_type": "direct", "valence_top_at": "L", "conduction_bottom_at": "L", "least_direct_gap_eV": 3.41, "band_gap_with_spin_orbit_eV": null}, "ground_state": {"method": "r²SCAN+rVV10", "program": "dft", "energy_above_hull_meV_per_atom": 11, "band_gap_eV": 1.32, "band_gap_with_spin_orbit_eV": 1.12, "magnetic_order": "ferromagnetic", "kind_of_order_is_decided_in_this_method": false}, "notes_on_the_results": {"notes": ["Both edges belong to the majority spin.", "The valence bands are as high at W, to within 0.01 eV.", "HSE06 with spin–orbit coupling isn't set up here for magnets. The change that the coupling makes in r²SCAN+rVV10 would leave a gap of 3.21 eV, but what it does to this partly filled shell there needn't hold in HSE06.", "The remaining notes are on the crystal's structure and ground state.", "The crystal lies 11 meV per atom above another structure of this formula, one built by analogy with a form of Cs₂UCl₆, in space group P-3m1.", "The ground state's moments on protactinium are the spins alone, without the orbital moments that spin–orbit coupling brings. The real moments on protactinium, and their order, may be quite different, or they may vanish.", "The magnetic order is undecided, since the lowest states are too close to rank with confidence. The spins lie 7.5 Å or more apart and hardly couple, so they would be paramagnetic at all but the lowest temperatures.", "The gap depends on the order: in r²SCAN+rVV10 and on the same k-points, another state, with opposed spins and no net moment, has a gap that is 0.05 eV wider."]}, "run_times": {"this_property": ["HSE06 single point with band energies, 2 runs (9 atoms, 3×3×3 k-mesh, bands at 3 k-points, spin-polarised): 30 to 75 s each on 16 vCPUs.", "PBEsol+U single point, 2 runs (9 atoms, 2×2×2 k-mesh, spin-polarised): 7 s each on 4 vCPUs (Intel Xeon).", "PBEsol+U search for the lowest filling of the orbitals (9 atoms, 2×2×2 k-mesh, spin-polarised, light settings): 5 s on 4 vCPUs (Intel Xeon).", "Together these used 29 vCPU-minutes."]}}